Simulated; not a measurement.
{"step": "MoBr* → Mo* + Br*", "face": "Mo₅Si₃(110)", "about": "Part of a network of reactions for the thermal atomic layer deposition of Mo5Si3 on itself. The slab was cut from the crystal at rev-vdW-DF2's lattice (a = 9.661, c = 4.905 Å), and is 6.8 Å thick, with its lowest 39% of atoms held and Si outermost. In rev-vdW-DF2 it had the lowest surface energy of 18 endings of 3 low-index faces that aren't polar, each in its smallest cell, at chemical potentials midway between those of the film's equilibria with its two neighbouring solids. In rev-vdW-DF2's tests of this slab with Cl, CO and an adatom, a finer k-mesh than the energies' moved an energy of adsorption by up to 0.01 eV (0.7%), a wider cell (where the site was the same) by 0.010 eV (0.5%), and more held layers by 0.11 eV (5.8%), where the percentages are of those energies' mean size.", "method": "Plane-wave PAW DFT in our DFT code. rev-vdW-DF2 made the structures and vibrations, from starts that learned potentials proposed, and r²SCAN+rVV10, optB88-vdW and RPBE are single points on those structures. optB88-vdW is close kin to rev-vdW-DF2, so their agreement shows little, and RPBE has no dispersion, so it binds large fragments too weakly. A star marks what is adsorbed. Each fragment is alone in its cell on a clean face, where a film that grows is crowded and rough. Energies are electronic, with no zero-point energy unless they say so. The slab is Mo30Si24, with its lowest 21 atoms held, in a cell of 1.01 nm² by 22.5 Å, with a dipole correction. Its k-mesh is 2×2 shifted for structures and 3×3 for energies, which are extrapolated from a Gaussian smearing of 0.2 eV. Each energy had a search for lower electronic states. rev-vdW-DF2's also tested for a magnet, and the other methods have spin only where it found one. Wavenumbers are with the slab held still, so by the reduced mass the stretch of a bond to one of its atoms is too low, by up to about half where that atom is much the lighter. Reactants and products are each at their lowest found, and apart, from runs that aren't among those timed here. Atoms count as bonded within 1.22 times the sum of their covalent radii plus 0.1 Å, and hollows of different stacking aren't told apart.", "search": "The learned potential PET-MAD began 18 scans and 40 guesses with the bonds half made, and refined the lowest, which it also tried at 24 other places. Another learned potential climbed from 32 copies of the lowest tops. DFT tried 3 of the lowest paths, and a lower one may exist. Moves between sites and conformers are taken to be faster than the step. One calculator jumped between all these structures, which is the likely cause of any warning on its trajectory's energy.", "known_errors": ["Against 15 barriers of small molecules on Ru, Rh, Ir and NiAl, derived from measurements (three are those of functionals that match molecular beams, one of them RPBE), the mean absolute error was 0.41 eV (46% of the mean size) in rev-vdW-DF2, 0.50 (55%) in r²SCAN+rVV10, 0.35 (39%) in optB88-vdW and 0.16 (18%) in RPBE. On average rev-vdW-DF2 put the 7 from the gas 0.56 eV (77%) too low, the 5 splittings on the surface 0.29 eV (31%) too low and the 3 recombinations 0.28 eV (22%) too high. In rev-vdW-DF2, 29 differences between them of over 0.2 eV (0.87 on average) were 58% off, and 86% had the right sign. So rev-vdW-DF2 missed our pass mark (0.2 eV and 25%, with differences under 50% off and 85% right in sign). RPBE met it. Trends between faces are barely tested. No measured case had a halogen, a precursor or a large ligand, or was on Mo or a silicide.", "In all 26 whole reactions that were checked against tabulated enthalpies (of metal halides, carbonyls and RuO₄), all four methods put the way from the gaseous precursor to the film too far uphill, by a mean 1.6 to 1.9 eV a molecule (47% to 57% of the mean size). Their spread doesn't show this error, and how it's shared among the steps is unknown.", "A random 162 steps were searched again on PET-MAD alone, about three times as hard and from another seed. In rev-vdW-DF2 its top was over 0.1 eV lower (about 14% of a typical barrier) in 24, and that much higher in 11. Only 10 of the lower ones were converged saddles that lead to the products, and those were at most 0.5 eV lower.", "As a test of the program alone, VASP made r²SCAN+rVV10 single points on the same structures for 1099 steps of smaller fragments without spin. Its barriers differed from our DFT code's by a mean 0.004 eV (0.6% of their mean size), and by at most 0.03."], "outcome": "The top is a saddle that was converged on DFT's forces, with a negative curvature along its mode. DFT relaxations from its two sides gave the structures before and after it. Those could stop at 0.05 eV/Å, so either may be a shelf and no true minimum.", "top_above_the_reactants_eV": {"rev-vdW-DF2": 1.34, "r²SCAN+rVV10": 1.43, "optB88-vdW": 1.32, "RPBE": 1.15, "range": "0.28 eV, 21% of their mean size (0.11 eV without RPBE)"}, "reaction_energy_eV": {"rev-vdW-DF2": 0.52, "r²SCAN+rVV10": 0.58, "optB88-vdW": 0.5, "RPBE": 0.45, "range": "0.13 eV, 25% of their mean size (0.08 eV without RPBE)", "signs": "agree"}, "rates": {"about": "By transition-state theory, at kT/h over the highest in free energy of the top and the two sides, with no tunnelling, diffusion or count of equivalent paths. Where two fragments meet, a constant is per site, and is to be multiplied by both coverages. The adsorbate's atoms vibrate harmonically on a rigid slab, with imaginary modes and those under 50 cm⁻¹ raised to that, which understates the entropy of what is loosely bound.", "°C": [200, 300, 400], "forward": {"rev-vdW-DF2_zero_point_change_to_the_top_eV": -0.01, "rev-vdW-DF2_prefactor_over_the_top_at_300_°C_per_s": "6.8e+12", "log10_rate_constant_per_s": {"rev-vdW-DF2": [-1.3, 1.2, 2.9], "r²SCAN+rVV10": [-2.3, 0.3, 2.2], "optB88-vdW": [-1.1, 1.3, 3.1], "RPBE": [0.7, 2.9, 4.3], "range": [3.0, 2.6, 2.1], "range_without_RPBE": [1.2, 1.0, 0.9]}}, "backward": {"rev-vdW-DF2_zero_point_change_to_the_top_eV": -0.01, "rev-vdW-DF2_prefactor_over_the_top_at_300_°C_per_s": "4.3e+12", "log10_rate_constant_per_s": {"rev-vdW-DF2": [4.0, 5.5, 6.6], "r²SCAN+rVV10": [3.7, 5.2, 6.4], "optB88-vdW": [4.0, 5.5, 6.6], "RPBE": [5.3, 6.6, 7.5], "range": [1.6, 1.4, 1.1], "range_without_RPBE": [0.3, 0.3, 0.2]}}}, "in_rev-vdW-DF2": {"apart": {"MoBr*": "Mo to 3 Mo and 3 Si; Br to 2 Mo", "Mo*": "Mo to 3 Mo and 3 Si", "Br*": "Br to 2 Mo"}, "along_the_path": {"before": {"eV_against_the_top_on_the_structures_mesh": -1.34, "parting_Mo1–Br2_Å": 2.68, "bonded": "Mo to 3 Mo and 3 Si; Br to 2 Mo"}, "top": {"eV_against_the_top_on_the_structures_mesh": 0.0, "parting_Mo1–Br2_Å": 3.49, "bonded": "Mo to 3 Mo and 3 Si; Br to 1 Si"}, "after": {"eV_against_the_top_on_the_structures_mesh": -0.04, "parting_Mo1–Br2_Å": 4.45, "bonded": "Mo to 3 Mo and 3 Si; Br to 1 Si"}}, "at_the_top": {"bonds_to_the_slab_Å": {"Mo1–Si(s)": [2.37, 2.39, 2.51], "Mo1–Mo(s)": [2.63, 2.96, 3.31], "Br2–Si(s)": [2.39]}, "bader_charge_e": -0.48, "bader_charges_e": {"Mo1": 0.09, "Br2": -0.57}, "work_function_eV": {"clean": 4.92, "with_it": 4.64}, "d_band_centre_of_the_bonded_atoms_when_clean_eV": -0.35, "largest_move_of_a_slab_atom_Å": 0.21, "wavenumbers_cm-1": "28i 38 86 148 181 211", "structure_Å": "Mo1 0.00 0.00 0.72; Br2 -1.37 2.83 2.24; Mo(s) 0.91 0.43 -2.06; Si(s) -0.77 -1.47 -1.00; Mo(s) -1.64 1.20 -0.96; Mo(s) 1.91 -2.08 -1.01; Si(s) 2.42 0.30 0.12; Si(s) 0.82 2.09 -0.04; Si(s) -1.17 3.69 0.02"}}, "run_times": ["a search for a fragment's poses with the learned potential PET-MAD (56 atoms): 127 s on 16 vCPUs (Intel Xeon).", "a search for a step's saddles with the learned potential PET-MAD (56 atoms): 791 s on 16 vCPUs (Intel Xeon).", "rev-vdW-DF2 search for a saddle and its ends in our DFT code, with the learned potential PET-MAD choosing the steps, 2 runs (56 atoms): 522 to 948 s each on 16 vCPUs (AMD EPYC, Intel Xeon).", "rev-vdW-DF2 relaxation of a slab in our DFT code (54 atoms): 20 s on 16 vCPUs (AMD EPYC).", "rev-vdW-DF2 single point on a slab in our DFT code, with a search for lower electronic states, 3 runs (54 to 56 atoms): 14 to 178 s each on 16 vCPUs (AMD EPYC, Intel Xeon).", "r²SCAN+rVV10 single point on a slab in our DFT code, with a search for lower electronic states, 2 runs (54 to 56 atoms): 105 to 159 s each on 16 vCPUs (Intel Xeon).", "optB88-vdW single point on a slab in our DFT code, with a search for lower electronic states, 2 runs (54 to 56 atoms): 19 to 36 s each on 16 vCPUs (AMD EPYC).", "RPBE single point on a slab in our DFT code, with a search for lower electronic states, 2 runs (54 to 56 atoms): 16 to 40 s each on 16 vCPUs (AMD EPYC, Intel Xeon).", "searches for saddles and their ends with a learned potential, and not DFT (56 atoms): 11 s on one shared H100.", "rev-vdW-DF2 force constants of an adsorbate by finite differences in our DFT code (56 atoms): 89 s on 16 vCPUs (AMD EPYC)."]}